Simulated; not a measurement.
{"formula": "DyNpPo4", "space_group": "Imm2", "property": "relaxed structure and formation energy", "method": {"name": "r²SCAN+rVV10", "program": "our DFT code", "known_error": "On compounds of Pa to Cm in our tests, with or without rVV10, it missed over 50 measured formation enthalpies by 0.07 to 0.08 eV per atom and 147 volumes by 2.2% on average."}, "notes": ["DFT took every step of the relaxation. No distortion of lower symmetry was looked for, except any that an order of spins or orbitals brings, so the crystal may be unstable against one.", "The hull is built from a list of measured and predicted phases of these elements, in the same method. Most of those were relaxed by a learned potential and then loosely by DFT, which in a few left the potential's cell as it was.", "The density takes Po's mass number as 209.", "The states at the Fermi level are averaged over about 0.1 eV.", "A label such as Po1 counts that element's sites, in the structure's order.", "Our list of phases has no other structure of this formula, so none was compared.", "Nearly all the compounds of Po from which the hull is built are copies of like elements' compounds, so a missing competing phase is likelier than usual.", "Dy is calculated as trivalent, with its 4f electrons held in the core, so their moment and levels are left out. Its PAW file is pslibrary's, regenerated with an added f projector that was set by agreement with VASP.", "Holding 4f in the core leaves false steps in formation energy from one lanthanide to the next. The energy above the hull mostly cancels these steps. A frozen 4f shell overstates the lanthanides' contraction.", "A partly filled 5f shell has several states in r²SCAN, and a calculation can end in one that is up to 0.1 eV per atom above the lowest, with another gap and another ranking of the magnetic orders. In our tests, r²SCAN's volumes for metals with moments on uranium, plutonium or americium ran from 6% too small to 15% too large.", "The moments on neptunium are the spins alone, without the orbital moment, which opposes the spin and is usually as large or larger. The real moments on neptunium, and their order, may be quite different, and in many such metals they vanish.", "DFT can miss strong correlation in the 5f bands of neptunium, so the real states at the Fermi level may be quite different.", "In our tests on compounds of Th, Pa and U, spin–orbit coupling's change in the formation energy was up to 0.08 eV per atom more positive in VASP than in our DFT code.", "Its values with spin–orbit coupling are our DFT code's without it, plus the changes that VASP finds in r²SCAN, since our DFT code can't add it with our PAW files that hold 4f electrons in the core.", "r²SCAN+rVV10 can give a metal moments that are too large, or that the real one lacks, and can choose the wrong order."], "caution": "Some of these results are doubtful; see the notes after them.", "values": {"formation_energy_eV_per_atom": -1.004, "energy_above_hull_meV_per_atom": 31, "band_gap_eV": 0.0, "states_at_fermi_level_per_eV_per_atom": 0.4, "unenhanced_sommerfeld_coefficient_mJ_per_K2_per_mol_of_atoms": 0.94, "density_g_per_cm3": 10.24, "volume_Å3_per_atom": 33.38, "magnetic_order_without_4f_moments": "ferromagnetic", "kind_of_order_is_decided_in_this_method": false, "net_moment_without_4f_moments_μB_per_formula_unit": 3.69, "band_gap_with_spin_orbit_eV": 0.0, "states_at_fermi_level_with_spin_orbit_per_eV_per_atom": 0.56, "dimensions_of_bonding": 3, "is_polar": true, "nearest_neighbours_Å": {"Dy–Po": 3.13, "Po–Po": 3.14, "Np–Po": 3.18}, "neighbours": {"Dy": "8 Po (2 at 3.13, 2 at 3.30 and 4 at 3.35 Å)", "Np": "8 Po (2 at 3.18, 2 at 3.32 and 4 at 3.36 Å)", "Po1": "2 Dy at 3.13 Å and 2 Np at 3.32 Å", "Po2": "2 Np at 3.18 Å and 2 Dy at 3.30 Å", "Po3": "2 Po at 3.14 and 3.19 Å, 2 Dy at 3.35 Å and 2 Np at 3.36 Å"}, "lowest_mixture_of_other_formulas": [{"formula": "Dy2Po3", "space_group": "Fddd", "share_of_atoms": 0.417, "formation_energy_eV_per_atom": -1.342, "structure_is_by_analogy": true}, {"formula": "NpPo3", "space_group": "Cmcm", "share_of_atoms": 0.333, "formation_energy_eV_per_atom": -0.74, "structure_is_by_analogy": true}, {"formula": "NpPo2", "space_group": "P4/nmm", "share_of_atoms": 0.25, "formation_energy_eV_per_atom": -0.915, "structure_is_by_analogy": true}], "energy_above_that_mixture_meV_per_atom": 31}, "structure": {"cell": {"a": 4.317, "b": 6.332, "c": 14.655}, "sites": [["Dy", "2a", 0, 0, 0], ["Np", "2a", 0, 0, 0.2775], ["Po", "2b", 0, 0.5, 0.3456], ["Po", "2b", 0, 0.5, 0.9373], ["Po", "4d", 0, 0.2521, 0.6384]], "relaxed_in": "r²SCAN+rVV10", "before_relaxation": {"source": "a guess, made by putting other elements into another crystal's structure, with its cell estimated from like compounds, by learned potentials and a fit to DFT's volumes", "space_group": "Imm2", "cell": {"a": 4.441, "b": 6.289, "c": 14.849}, "sites": [["Dy", "2a", 0, 0, 0], ["Np", "2a", 0, 0, 0.2776], ["Po", "2b", 0, 0.5, 0.3443], ["Po", "2b", 0, 0.5, 0.9338], ["Po", "4d", 0, 0.252, 0.6409]]}}, "notes_on_the_results": {"notes": ["One compound that might be among its lowest competing phases, Np₂Po₃ (structure by analogy, space group I-42d, with 40 atoms in its primitive cell), went uncalculated, so the energy above the hull may be too low.", "The values with spin–orbit coupling rest on a further run, with no atom moved and the spins started along c. All the others leave it out. With Pa to Cm we haven't tested the coupling's effect on the formation energy against measurement, and it can differ much between functionals and between programs. The coupling's change in the states at the Fermi level is from a coarse mesh of k-points, which in our tests left it up to 0.06 per eV per atom off.", "The formation energy is relative to hcp Dy (taken without spin, though weak 5d moments would lower that metal by about 20 meV per atom in r²SCAN with 4f frozen), α-Np and simple cubic Po.", "The relaxed crystal is itself among the listed phases, one built by analogy with a form of DyUTe₄.", "Polonium and neptunium have no stable isotopes, so this crystal is radioactive.", "The magnetic order is undecided, since an order that lay near or below parallel spins in rougher runs has no final run on this structure.", "A distortion to a lower symmetry shifts atoms by up to 0.02 Å, which is averaged out in the structure that is given.", "Spin–orbit coupling's change in the states at the Fermi level is so large that it may come from a sharp peak in the density of states, and is then unreliable."]}, "run_times": {"relaxation_and_ground_state": ["Our DFT code, r²SCAN+rVV10 single point, 5 runs (6 atoms, spin-polarised): from 73 s (200 k-points, light settings) to 2.4 min (240 k-points, light settings) on 4 vCPUs (Intel Xeon), summing to 8.4 min.", "Our DFT code, r²SCAN+rVV10 single point, 9 runs (spin-polarised): from 56 s (12 atoms, 120 k-points, light settings) to 9.7 min (12 atoms, 240 k-points) on 16 vCPUs, summing to 29 min.", "Our DFT code, r²SCAN+rVV10 relaxation, 5 runs (spin-polarised): from 2.1 min (6 atoms, 200 k-points, 10 steps) to 17 min (12 atoms, 240 k-points, 6 steps) on 16 vCPUs, summing to 56 min.", "Our DFT code, r²SCAN+rVV10 single point with band energies (6 atoms, 480 k-points, bands at 330 k-points, spin-polarised): 6.2 min on 16 vCPUs (Intel Xeon)."]}}